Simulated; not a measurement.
{"formula": "SrN", "space_group": "C2/m", "property": "phonon spectrum", "method": {"name": "harmonic phonons by finite displacements in r²SCAN", "program": "The DFT code for the forces and phonopy 4.13 for the dynamical matrices, with our own scripts for the force constants, their interpolation and the sums", "known_error": "In our tests of r²SCAN on magnetic insulators, mostly with a U, the highest optical frequency at Γ, without any longitudinal shift, was typically 1% from the measured one and at worst 35% (17 crystals), and the entropy, which lacks the spins' part, up to 22% too low (4). Those tests had phonopy's usual interpolation, and not this one, which hasn't been tested against measurement. It's least sure for the softest sound waves, which it can make too stiff or too soft, and so for the displacements, above all in layers, chains or molecules."}, "notes": ["The force constants are from frozen waves at 8 distinct wavevectors, on a superlattice that is at least 7 Å across. One further wave was calculated apart, and the interpolation doesn't use it.", "Its magnetic state has less symmetry than its space group, as has any distortion that comes with it, which can split modes, and where it makes two kinds of one named point, the softer is listed.", "On a superlattice under 10 Å across the displacements may be off by 5% or more, since it has few of the long waves on which they rest.", "The sums over the modes are given whether or not the crystal survives to each temperature, and leave out anharmonicity, thermal expansion and the spins' part.", "An instability between the calculated wavevectors could be missed, as could a weak one to a uniform strain.", "The Debye temperature is that of a Debye spectrum with the same mean frequency, and can lie far from the usual one, which rests on the sound waves.", "Wavevectors q are in the reciprocal axes of the conventional cell.", "The remaining notes are on the crystal's structure and ground state.", "r²SCAN can choose the wrong magnetic order, or give one to a crystal that really has none."], "caution": "Some of these results are doubtful; see the notes after them.", "structure": {"cell": {"a": 13.492, "b": 3.79, "c": 6.705, "beta": 94.38}, "sites": [["Sr", "4i", 0.144, 0, 0.4115], ["Sr", "4i", 0.346, 0, 0.1121], ["N", "4i", 0.2545, 0, 0.7516], ["N", "4i", 0.4781, 0, 0.4156]], "relaxed_in": "r²SCAN", "starting_structure": "a measured one from the Crystallography Open Database"}, "values": {"has_imaginary_modes": false, "highest_frequency_cm-1": 1485, "optical_frequencies_at_gamma_cm-1": [100, 105, 107, 114, 118, 122, 175, 178, 180, 194, 203, 268, 273, 274, 276, 279, 305, 310, 409, 420, 1484], "frequencies_at_zone_boundary_cm-1": {"q = (0, 0, 1/2)": [40, 57, 71, 80, 97, 114, 114, 130, 138, 152, 163, 175, 180, 200, 271, 275, 280, 299, 305, 337, 349, 400, 406, 1483], "q = (1, 0, 0)": [41, 53, 82, 94, 96, 103, 104, 110, 125, 166, 169, 182, 185, 208, 271, 274, 276, 280, 305, 306, 313, 424, 439, 1485], "q = (1, 0, 1/2)": [53, 71, 76, 78, 100, 105, 108, 114, 135, 158, 165, 180, 182, 202, 270, 275, 280, 303, 307, 347, 348, 395, 409, 1476], "q = (1/2, 1/2, 1/2)": [92, 105, 110, 111, 112, 117, 125, 132, 170, 173, 179, 185, 192, 208, 259, 263, 280, 282, 287, 292, 312, 423, 425, 1431], "q = (1/2, 1/2, 0)": [95, 105, 111, 114, 120, 131, 144, 147, 160, 164, 166, 176, 192, 202, 274, 275, 285, 291, 308, 314, 316, 407, 407, 1441]}, "dispersion_cm-1": {"(ζ, 0, 0)": {"ζ = 0": [0, 0, 0, 100, 105, 107, 114, 118, 122, 175, 178, 180, 194, 203, 268, 273, 274, 276, 279, 305, 310, 409, 420, 1484], "ζ = 1/4*": [15, 17, 29, 99, 105, 107, 113, 114, 123, 172, 180, 181, 191, 204, 269, 274, 276, 278, 279, 305, 309, 414, 420, 1485], "ζ = 1/2*": [28, 33, 55, 98, 105, 106, 108, 111, 124, 169, 178, 181, 187, 207, 270, 275, 275, 280, 292, 305, 309, 422, 425, 1485], "ζ = 3/4*": [38, 46, 75, 97, 98, 104, 105, 110, 125, 167, 172, 182, 185, 208, 271, 274, 276, 280, 304, 305, 309, 423, 435, 1485], "ζ = 1": [41, 53, 82, 94, 96, 103, 104, 110, 125, 166, 169, 182, 185, 208, 271, 274, 276, 280, 305, 306, 313, 424, 439, 1485]}, "(0, ζ, 0)": {"ζ = 0": [0, 0, 0, 100, 105, 107, 114, 118, 122, 175, 178, 180, 194, 203, 268, 273, 274, 276, 279, 305, 310, 409, 420, 1484], "ζ = 1/4*": [53, 63, 95, 113, 114, 121, 128, 134, 153, 163, 169, 178, 197, 198, 265, 271, 282, 297, 312, 342, 346, 371, 381, 1462], "ζ = 1/2*": [99, 103, 112, 113, 118, 131, 144, 147, 162, 165, 167, 172, 192, 201, 272, 279, 282, 293, 309, 313, 317, 407, 408, 1440], "ζ = 3/4*": [75, 82, 93, 106, 114, 122, 126, 134, 155, 162, 164, 172, 193, 200, 265, 280, 290, 299, 308, 345, 347, 379, 384, 1462], "ζ = 1": [41, 53, 82, 94, 96, 103, 104, 110, 125, 166, 169, 182, 185, 208, 271, 274, 276, 280, 305, 306, 313, 424, 439, 1485]}, "(0, 0, ζ)": {"ζ = 0": [0, 0, 0, 100, 105, 107, 114, 118, 122, 175, 178, 180, 194, 203, 268, 273, 274, 276, 279, 305, 310, 409, 420, 1484], "ζ = 1/8*": [15, 17, 32, 96, 102, 107, 115, 119, 125, 173, 177, 180, 190, 202, 271, 276, 279, 280, 282, 305, 310, 406, 421, 1484], "ζ = 1/4*": [27, 34, 62, 88, 92, 110, 115, 124, 130, 168, 172, 180, 183, 201, 271, 276, 280, 292, 305, 308, 319, 399, 422, 1484], "ζ = 3/8*": [36, 48, 78, 82, 87, 112, 115, 130, 132, 159, 166, 177, 180, 200, 271, 276, 280, 298, 305, 325, 344, 393, 417, 1483], "ζ = 1/2": [40, 57, 71, 80, 97, 114, 114, 130, 138, 152, 163, 175, 180, 200, 271, 275, 280, 299, 305, 337, 349, 400, 406, 1483]}}, "density_of_states": {"bin_width_cm-1": 100, "percent_of_modes": [12, 42, 20, 16, 4, 0, 0, 0, 0, 0, 0, 0, 0, 0, 4]}, "mean_frequency_cm-1": 259, "mean_frequency_by_element_cm-1": {"Sr": 132, "N": 386}, "debye_temperature_of_the_mean_frequency_K": 497, "widest_gap_cm-1": 992, "branch_groups": [{"branches": 14, "range_cm-1": [0, 208], "kinetic_energy_percent": {"Sr": 83, "N": 17}}, {"branches": 9, "range_cm-1": [259, 439], "kinetic_energy_percent": {"N": 96}}, {"branches": 1, "range_cm-1": [1431, 1485], "kinetic_energy_percent": {"N": 100}}], "zero_point_energy_meV_per_atom": 48.1, "vibrational_free_energy_meV_per_atom": {"50 K": 48, "100 K": 45, "200 K": 30, "298 K": 5, "600 K": -111, "1000 K": -323}, "vibrational_entropy_J_per_K_mol_atoms": {"50 K": 2.5, "100 K": 8.7, "200 K": 20.1, "298 K": 28.4, "600 K": 44.4, "1000 K": 56.7}, "isochoric_heat_capacity_J_per_K_mol_atoms": {"50 K": 5.5, "100 K": 12.8, "200 K": 19.5, "298 K": 21.7, "600 K": 23.7, "1000 K": 24.4}, "isochoric_specific_heat_at_298_K_J_per_g_K": 0.428, "mean_on_site_force_constant_N_per_m": {"Sr": 103, "N": 214}, "rms_displacement_along_one_axis_at_298_K_Å": {"Sr": 0.091, "N": 0.106}, "rms_displacement_along_one_axis_at_0_K_Å": {"Sr": 0.041, "N": 0.067}, "rms_displacement_by_axis_at_298_K_Å": {"Sr": {"a": 0.092, "b": 0.09, "c": 0.09}, "N": {"a": 0.105, "b": 0.107, "c": 0.106}}}, "ground_state": {"method": "r²SCAN", "program": "dft", "energy_above_hull_meV_per_atom": 0, "magnetic_order": "antiferromagnetic"}, "notes_on_the_results": {"notes": ["For the interpolation, each force constant is shared among its pair's periodic images, with weights that fall as the seventh power of their distance, and the shares are then adjusted to meet Born and Huang's conditions of rotational invariance and zero stress. That leaves the modes at the superlattice's own wavevectors as they were calculated.", "Calculated apart, the lowest mode is 32 cm⁻¹ at q = (1/8, 1/8, −1/8), where the interpolation gives 32.", "No Born charges could be had, so the LO–TO splitting is left out near Γ, and the top of each band of modes may be too low. So may the highest frequency, and any gap between the bands may be too wide or not be real.", "The zone's boundary is listed only where a wave doubles the cell. The softest mode there has 84% of its kinetic energy on Sr and 16% on N, and moves the atoms mostly along a.", "The forces are those of its calculated antiferromagnetic order at 0 K.", "The dispersion's lines are in the reciprocal axes of the conventional cell, and run from Γ up to the wave that doubles the primitive cell. A point with * is interpolated, which is least sure for the lowest branches, and can make a real mode imaginary, or an imaginary one real. On a superlattice under 10 Å across, a low mode with * can be off by half or more, as one was in our test of HfVGe. The moments make some equivalent directions unlike. Each line is only one of those, and its indices don't say which. Without the LO–TO splitting, its longitudinal modes may be too low at ζ = 0, and any interpolated point is less sure.", "The remaining notes are on the crystal's structure and ground state.", "Where a spin is spread over several atoms, as here, the gap in r²SCAN was typically about half of HSE06's in our tests."]}, "run_times": {"this_property": ["r²SCAN single point, 122 runs (spin-polarised): from 19 s (16 atoms, 192 k-points) to 6.5 min (64 atoms, 48 k-points) on 16 vCPUs (AMD EPYC), summing to 3.3 h.", "PBEsol single point (16 atoms, 36 k-points, spin-polarised): 15 s on 4 vCPUs (AMD EPYC).", "PBEsol single point (16 atoms, 140 k-points, spin-polarised): 19 s on 16 vCPUs (AMD EPYC).", "PBEsol relaxation (16 atoms, 60 k-points, spin-polarised, 6 steps): 8 s on 16 vCPUs (AMD EPYC).", "PBEsol single point with band energies, 3 runs (16 atoms, 140 k-points, spin-polarised): from 14 s (bands at 15 k-points) to 33 s (bands at 240 k-points) on 16 vCPUs (AMD EPYC), summing to 67 s.", "phonopy, phonon spectrum and thermal properties from given force constants (8 atoms): 2 s on 4 vCPUs (Intel Xeon).", "phonopy, phonon spectrum and thermal properties from given force constants (8 atoms): 2 s on 1 vCPU (Intel Xeon).", "phonopy, phonon density of states from given force constants (8 atoms): 1 s on 1 vCPU (Intel Xeon).", "phonopy, phonon dispersion from given force constants (8 atoms): 1 s on 1 vCPU (Intel Xeon).", "Together these used 54 vCPU-hours."]}}